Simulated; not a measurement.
{"what": "One Ar atom of 50 eV hits bare Cu(111), along the normal, as an ion from a plasma would", "aimed_at": "point 1 of an evenly scattered sequence", "series": "Other records change one of the energy, the projectile, the angle, the aim and the surface.", "method": "Born–Oppenheimer dynamics on r²SCAN forces from plane-wave PAW DFT in VASP, at a cutoff of 400 eV, with the PAW files Cu and Ar_GW, the Γ point, Gaussian smearing of 0.2 eV and no dipole correction. Our script moved the atoms by velocity Verlet, with a varying time step. The slab was relaxed in r²SCAN, to forces of 0.03 eV/Å, and starts at rest, with no thermal or zero-point motion. The Ar arrives as a neutral atom with 50 eV far from the surface, and stands for an ion that has been neutralised on its way in. The atoms at the slab's back are on weak springs, with friction and a mass of at least 16 daltons, so that they take up the shock as a deep solid would. Atoms over 5.2 Å to the side of the first contact have a weaker friction, which takes up what would have spread sideways, unless the projectile has touched them or they're off their sites. Spin-polarised states are tried as atoms come loose, but only for H and for those with two or more unpaired electrons when free, and not always for fast ones, which can be taken out from 1 Å beyond a bond's length. If a trial's state is lower, and the atom or group that gains the moment is loose, that gets the difference back as motion, having been pulled back by too high a state. Otherwise the difference is lost. Whatever comes clear of the slab is taken out of the cell, and its energy is corrected for the rest of its way by calculating it and the slab apart. The run ends 60 fs after the last atom had 1 eV or was on its way out, or at a limit of time or steps. It goes on for up to 510 fs after the hardest collision while a halogen, or a projectile heavier than He, is driven in and most of the energy is potential, since it may then rebound. This one first stopped at 185 fs, and was continued in case a displaced atom had been slow only at its turning point. If a bond has changed, an atom other than H is over 2 Å from its place, or the slab has gained or lost an atom, it's then relaxed with its back held, which is a sudden quench.", "surface": "The slab was cut from the bulk crystal, with 5 atomic layers. The lowest 2 are held at the bulk's places. For this impact it was repeated sideways, to 2.58 times the area. The cell is Cu₁₅₅, over 170 Å², and 8.2 Å thick. Here only 31 atoms count as its back, and the rest are free.", "known_errors": "This is one trajectory, and no yield or mean. The first collision changes smoothly with the aim and the energy, but what leaves and what damage stays can change wholly with a shift of a few tenths of an Å, as a real surface's vibrations would bring. The surface is undamaged, where one under a plasma is soon disordered. The electrons stay in their ground state, so an ion's neutralisation energy and any heating of the electrons are left out. Along the part of its path that lies no more than 1 Å outside the slab, Lindhard and Scharff's formula puts the projectile's loss to them at 1.1 eV (2% of its energy), which is only a rough guide for so slow an atom. The usual cells' sizes and frictions were tested with the learned potential NEP89 and a ZBL repulsion, on 780 impacts of Ar at 25 to 75 eV on 13 surfaces, against cells of about 800 to 1,500 atoms, which for the amorphous ones were wider but no deeper. The projectile's fate was the same in 97%, and the energy that it kept differed by a mean 0.4% of the impact's. Where either cell lost an atom off its top, both lost as many in about 70%. The counts of broken bonds differed by 28% of their mean. In r²SCAN this method passed our check against measured scattering and trapping of noble gases on Pt and W, which doesn't test damage or sputtering. For Xe of 4 to 14 eV on Pt(111), the 89 of 96 trajectories that left at the measured angles lost a mean 47% of their energy, against 53% measured at 800 K (Rettner, Barker and Bethune, Phys. Rev. Lett. 67, 2183 (1991), read off a later replot). Their mean error was 11% of the loss, and 34% of its larger changes, of which 94% had the right sign. That met the mark that we had set beforehand. Of He atoms of 8, 15 and 25 eV on W(100), in a narrower cell of 64 atoms with the c(2×2) reconstruction, 0 of 32, 4 of 32, 9 of 32 weren't reflected, which a thin slab and a short run overstate, against 1%, 6%, 20% measured (van Gorkum and Kornelsen, Radiat. Eff. 52, 25 (1980)). That met the mark that we had set beforehand.", "depths": "Depths count down from the host's top, which is the highest atom of its own elements in the slab at rest, outside any loose molecule, and are negative above that. Bonds are judged by distance.", "first_atoms_near_the_line_of_flight_in_r²SCAN": [{"atom": "Cu", "depth_Å": 0.0, "off_the_line_by_Å": 0.71, "bonded_to": "9 Cu", "its_shortest_bond_Å": 2.51, "Bader_charge_e": -0.03}, {"atom": "Cu", "depth_Å": 0.0, "off_the_line_by_Å": 1.9, "bonded_to": "9 Cu", "its_shortest_bond_Å": 2.51, "Bader_charge_e": -0.03}, {"atom": "Cu", "depth_Å": 0.0, "off_the_line_by_Å": 1.96, "bonded_to": "9 Cu", "its_shortest_bond_Å": 2.51, "Bader_charge_e": -0.03}, {"atom": "Cu", "depth_Å": 2.08, "off_the_line_by_Å": 0.74, "bonded_to": "12 Cu", "its_shortest_bond_Å": 2.51, "Bader_charge_e": 0.03}], "outcome_in_r²SCAN": "The Ar is reflected, and keeps 4.93 eV (9.9% of its energy). Nothing else leaves within 531 fs. Once relaxed, atoms of the slab that have moved by over 1 Å: 3 Cu (the deepest began level with the host's top), of which 2 took a like atom's place. The furthest move is 4.31 Å. Bonds between its remaining atoms that are broken: 18 Cu–Cu. New ones: 13 Cu–Cu (2.32 to 2.60 Å).", "the_trajectory_in_r²SCAN": {"fs": 531, "steps": 146, "the_projectile's_greatest_depth_Å": -0.52, "its_closest_approaches_Å": {"Cu": 1.31}, "what_came_clear": [{"what": "Ar", "through": "the top", "clear_after_fs": 123, "kinetic_energy_far_away_eV": 4.93, "degrees_from_the_normal": 23, "turned_by_degrees": 157, "cost_of_the_rest_of_its_way_when_taken_out_eV": 0.02}], "greatest_kinetic_energy_of_one_of_the_slab's_atoms_eV": {"Cu": {"in_the_trajectory": 24.79, "from_a_head-on_collision_of_two_free_atoms": 47.4}}, "where_the_energy_is_at_the_end_eV": {"the_motion_of_all_that_left": 4.93, "the_motion_of_all_that_stayed": 7.02, "potential_energy": 10.77, "taken_up_by_friction": 27.6, "lost_by_the_total's_error": -0.32}, "some_steps": {"columns": ["fs", "the projectile's depth, Å", "its kinetic energy, eV", "its nearest atom, Å", "the slab's kinetic energy, eV", "the potential energy, eV"], "rows": [[0.6, -3.96, 50.02, "Cu 4.03", 0.0, -0.03], [4.6, -3.33, 50.0, "Cu 3.41", 0.0, -0.02], [8.7, -2.7, 49.81, "Cu 2.80", 0.0, 0.14], [12.8, -2.07, 48.9, "Cu 2.19", 0.0, 1.03], [17.7, -1.34, 40.18, "Cu 1.54", 0.26, 9.39], [20.7, -0.97, 21.5, "Cu 1.31", 4.78, 23.87], [24.3, -0.73, 14.33, "Cu 1.48", 20.45, 14.9], [33.5, -0.52, 5.79, "Cu 1.59", 26.02, 18.23], [62.9, -1.4, 4.59, "Cu 2.52", 26.44, 19.01], [77.8, -2.06, 4.91, "Cu 2.81", 23.26, 21.65], [91.1, -2.65, 4.97, "Cu 3.20", 18.11, 25.35], [117.7, -3.85, 4.96, "Cu 4.18", 13.87, 25.42], [160.7, null, null, null, 12.93, 21.54], [495.5, null, null, null, 7.98, 10.86]]}}, "the_hardest_collision": {"about": "The step with the greatest force on the projectile, before anything had left. Its potential energy counts from the slab at rest and the projectile far away, and is a single point in each method on r²SCAN's structures. ", "fs": 20.7, "depth_Å": -0.97, "nearest_atom": "Cu", "distance_Å": 1.31, "r²SCAN_force_eV_per_Å": 94.6, "the_projectile's_kinetic_energy_eV": 21.5, "potential_energy_eV": {"r²SCAN": 23.87, "r²SCAN+rVV10": 23.65, "PBEsol": 23.02, "RPBE": 24.98}, "the_methods'_spread": "1.96 eV, which is 4% of the impact's energy"}, "afterwards": {"about": "The slab was relaxed in r²SCAN to forces of 0.06 eV/Å, which can leave a few tenths of an eV of strain. The lasting energy is that of this slab, and of each atom or group that was taken out, relaxed and at rest, over the untouched slab's and the free projectile's. The other methods' are single points on r²SCAN's structures. One k-point couples the damage to its periodic images, so each method's value includes +0.22 eV, by which a shifted 2×2 mesh changes r²SCAN's on the same structures.", "lasting_energy_eV (negative is downhill)": {"r²SCAN": 1.81, "r²SCAN+rVV10": 1.89, "PBEsol": 1.93, "RPBE": 1.37}, "methods_on_its_sign": "they agree", "starting_places_with_no_like_atom_within_1_Å": "1 Cu", "the_furthest_moves_of_over_1_Å": ["Cu from -0.71 -0.04 0.00 to -5.02 0.00 -0.07", "Cu from -2.90 1.22 0.00 to -0.70 -0.04 -0.02", "Cu from -5.08 -0.04 0.00 to -5.84 -0.99 1.85"]}, "tests": [{"test": "The whole impact again in PBEsol, on the slab relaxed in that at the same lattice", "note": "This one first stopped at 193 fs, and was continued in case a displaced atom had been slow only at its turning point.", "outcome": "The Ar is reflected, and keeps 4.12 eV (8.2% of its energy). Nothing else leaves within 534 fs. Once relaxed, atoms of the slab that have moved by over 1 Å: 2 Cu (the deepest began level with the host's top), of which 2 took a like atom's place. The furthest move is 2.52 Å. Bonds between its remaining atoms that are broken: 10 Cu–Cu. New ones: 10 Cu–Cu (2.52 to 2.53 Å). That is only a rearrangement, within 0.2 eV of the untouched slab's energy.", "the_projectile's_greatest_depth_Å": -0.49, "the_fastest_recoil_eV": 24.53}, {"test": "The whole impact again in RPBE, on the slab relaxed in that at the same lattice", "note": "This one first stopped at 188 fs, and was continued in case a displaced atom had been slow only at its turning point.", "outcome": "The Ar is reflected, and keeps 4.78 eV (9.6% of its energy). Nothing else leaves within 535 fs. Once relaxed, atoms of the slab that have moved by over 1 Å: 6 Cu (the deepest began level with the host's top), of which 3 took a like atom's place. The furthest move is 2.48 Å. Bonds between its remaining atoms that are broken: 30 Cu–Cu. New ones: 15 Cu–Cu (2.52 to 2.62 Å).", "the_projectile's_greatest_depth_Å": -0.51, "the_fastest_recoil_eV": 24.68}], "starting_structure": {"about": "36 atoms at and beneath the first contact, relaxed in r²SCAN. All places are in Cartesian Å, with x and y from the aim, and z from the host's top. The line of flight crosses x = y = 0 at z = 2.00.", "cell": [[13.081, 5.035, 0.0], [-10.901, 8.811, 0.0], [0.0, 0.0, 22.2]], "atoms": ["Cu -0.71 -0.04 0.00", "Cu 1.46 1.22 0.00", "Cu 1.47 -1.31 0.00", "Cu -0.72 2.47 0.00", "Cu -0.72 -2.56 0.00", "Cu -2.90 1.22 0.00", "Cu -2.89 -1.30 0.00", "Cu 3.65 -0.04 0.00", "Cu 1.47 3.74 0.00", "Cu 1.47 -3.82 0.00", "Cu 3.65 2.48 0.00", "Cu 3.65 -2.56 0.00", "Cu -2.90 3.74 0.00", "Cu -2.89 -3.82 0.00", "Cu -0.71 4.99 0.00", "Cu -5.08 -0.04 0.00", "Cu -0.71 -5.07 0.00", "Cu 0.74 -0.04 -2.08", "Cu -1.44 1.22 -2.08", "Cu -1.44 -1.30 -2.08", "Cu 0.74 2.48 -2.08", "Cu 0.74 -2.56 -2.08", "Cu 2.92 1.22 -2.08", "Cu 2.92 -1.30 -2.08", "Cu -3.61 -0.04 -2.08", "Cu -1.44 3.74 -2.08", "Cu -1.44 -3.82 -2.08", "Cu -3.62 2.47 -2.08", "Cu -3.63 -2.56 -2.08", "Cu 2.92 3.74 -2.08", "Cu 2.92 -3.82 -2.08", "Cu 0.01 1.22 -4.16", "Cu 0.01 -1.30 -4.15", "Cu -2.17 -0.04 -4.16", "Cu 2.20 -0.04 -4.16", "Cu -2.16 2.48 -4.16"]}, "run_times": ["r²SCAN relaxation in VASP (155 atoms): 2,697 s on 32 vCPUs (Intel Xeon).", "single points of a free atom or molecule in VASP, in several spin states (r²SCAN) (1 atoms): 32 s on 16 vCPUs (AMD EPYC).", "a leg of a r²SCAN trajectory in VASP, 4 runs (156 atoms): 3,094 to 12,783 s each on 32 vCPUs (Intel Xeon).", "r²SCAN relaxation in VASP, after an impact, 2 runs (155 atoms): 4,501 to 8,952 s each on 32 vCPUs (Intel Xeon).", "single points in VASP (r²SCAN, r²SCAN+rVV10, PBEsol, RPBE), 3 runs (155 to 156 atoms): 1,029 to 1,443 s each on 32 vCPUs (AMD EPYC).", "single points of a free atom or molecule in VASP, in several spin states (r²SCAN, r²SCAN+rVV10, PBEsol, RPBE) (1 atoms): 54 s on 16 vCPUs (AMD EPYC).", "single point in VASP (r²SCAN), 2 runs (155 atoms): 2,319 to 2,337 s each on 32 vCPUs (AMD EPYC, Intel Xeon).", "r²SCAN single point in VASP, with Bader's charges by critic2 (155 atoms): 992 s on 32 vCPUs (Intel Xeon).", "PBEsol relaxation in VASP (155 atoms): 2,630 s on 32 vCPUs (AMD EPYC).", "single points of a free atom or molecule in VASP, in several spin states (PBEsol) (1 atoms): 13 s on 16 vCPUs (AMD EPYC).", "a leg of a PBEsol trajectory in VASP, 3 runs (156 atoms): 1,292 to 12,385 s each on 32 vCPUs (AMD EPYC, Intel Xeon).", "PBEsol relaxation in VASP, after an impact, 2 runs (155 atoms): 5,511 to 7,197 s each on 32 vCPUs (AMD EPYC).", "RPBE relaxation in VASP (155 atoms): 4,296 s on 32 vCPUs (AMD EPYC).", "single points of a free atom or molecule in VASP, in several spin states (RPBE) (1 atoms): 24 s on 16 vCPUs (AMD EPYC).", "a leg of a RPBE trajectory in VASP, 3 runs (156 atoms): 2,368 to 12,255 s each on 32 vCPUs (AMD EPYC).", "RPBE relaxation in VASP, after an impact, 2 runs (155 atoms): 4,266 to 4,824 s each on 32 vCPUs (AMD EPYC, Intel Xeon)."]}